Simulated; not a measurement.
{"material": "amorphous Al₀.₉Sc₀.₁O₁.₅ on 4H-SiC", "family": "amorphous insulators on GaN and silicon carbide", "design": {"channel": "4H-SiC", "host": "Al", "guest": "Sc", "share": 0.1, "nitrogen": 0}, "what": "one periodic stack of amorphous Al₀.₉Sc₀.₁O₁.₅ and 4H-SiC(0001), with two interfaces", "formula": "Al41Sc5C120H24O81Si120", "method": "Quenched from the melt with the learned potential PET-MAD, and partly relaxed in r²SCAN with the channel's inner planes held. The barriers use this stack's line-up, HSE06 edges for the channel, and dielectric-dependent PBE0 edges for the vibrating glass. The channel is two mirrored halves, whose backs are capped with hydrogen and face each other across a gap.", "check_against_measurements": {"summary": "Barriers for holes were compared with 18 photoemission values from three groups, mostly of simple oxides on GaN. A change of insulator within one group's values was 0.63 eV off, against 1.03 eV for predicting no change, but among the metal oxides alone it was hardly better than predicting no change. Barriers for electrons failed the same check (1.6 eV off, no better than no change), and oxynitrides, the interface's own dipole and the other properties are unchecked.", "properties": {"barrier for holes": {"bar": "missed, with an error in a change of 0.63 eV, where 0.5 was allowed and predicting no change gives 1.03", "least_change_taken_as_resolved": "0.65 eV"}}, "failed": {"barrier for electrons": "an error in a change of 1.63 eV, against a bar of 0.50 and 1.60 for predicting no change"}}, "known_limit": "Against 12 measured cases on GaN and SiC, ten of this method's conduction edges were within about 0.8 eV, as often high as low. MgO's was about 3 eV too low, and that of an oxide of Al and Ti 1.5 eV too high. So a change in the barrier for electrons between insulators was no better than predicting none.", "caveats": ["By our own rule, a cell is partly crystallised if its cations' strongest Bragg peak is over half a perfect crystal's. Glassy ones have 0.15 to 0.4 of it, and some lie between.", "The hybrid's gaps of these glasses can miss those of real films by about 2 eV either way. Silica's is 9.9 eV against a measured 8.9 (Afanas'ev and Stesmans, 2000), and MgO's barriers on GaN are 2.3 eV for holes and 0.1 for electrons, against a measured 1.2 and 2.8 (Supardan and colleagues, 2019)."], "against_photoemission": "This very pair wasn't compared. In the check's Al₂O₃ on 4H-SiC, the insulator's conduction edge over the channel's valence edge is 0.82 eV below one group's measured value, and the barrier for holes is 0.71 eV above one group's measured value. This design may miss by another amount.", "quench_ps": 13.8, "partly_crystallised": false, "strongest_bragg_peak_of_the_cations": 0.255, "barriers_ev": {"electrons": 1.464, "holes": 2.4}, "r2scan_gap_at_one_k_point_ev": 2.869, "largest_force_left_ev_angstrom": 0.118, "structure_from_learned_potential": {"lattice_angstrom": [[9.228, 5.328, 0.0], [-9.228, 5.328, 0.0], [0.0, 0.0, 44.706]], "sites_fractional": [["Si", 0.0053, 0.5088, 0.6126], ["Si", 0.1733, 0.843, 0.614], ["Si", 0.9987, 0.9989, 0.6139], ["Si", 0.167, 0.3335, 0.6126], ["Si", 0.331, 0.6673, 0.6119], ["Si", 0.3341, 0.1694, 0.6133], ["Si", 0.4976, 0.502, 0.6143], ["Si", 0.6645, 0.8335, 0.6125], ["Si", 0.4989, 0.0019, 0.6117], ["Si", 0.6773, 0.334, 0.6144], ["Si", 0.8356, 0.6679, 0.6131], ["Si", 0.8341, 0.1643, 0.6124], ["C", 0.1695, 0.6732, 0.5987], ["C", 0.3357, 0.0052, 0.5981], ["C", 0.1655, 0.166, 0.5993], ["C", 0.3334, 0.5009, 0.5985], ["C", 0.4983, 0.8339, 0.5986], ["C", 0.5055, 0.3373, 0.6014], ["C", 0.6662, 0.666, 0.5999], ["C", 0.8338, 0.9986, 0.5988], ["C", 0.6686, 0.1664, 0.5985], ["C", 0.8361, 0.5024, 0.5992], ["C", 0.002, 0.8351, 0.5996], ["C", 0.0004, 0.3363, 0.5999], ["Si", 0.1672, 0.6681, 0.5565], ["Si", 0.3334, 0.0008, 0.5564], ["Si", 0.1661, 0.166, 0.5569], ["Si", 0.3336, 0.5001, 0.5565], ["Si", 0.4995, 0.8334, 0.5564], ["Si", 0.5013, 0.3343, 0.5576], ["Si", 0.6662, 0.666, 0.557], ["Si", 0.8335, 0.9996, 0.5566], ["Si", 0.6668, 0.1668, 0.5565], ["Si", 0.8335, 0.5002, 0.5567], ["Si", 0.0006, 0.8339, 0.557], ["Si", 0.9999, 0.3339, 0.557], ["C", 0.1667, 0.5, 0.5427], ["C", 0.3333, 0.8333, 0.5427], ["C", 0.1667, 1.0, 0.5427], ["C", 0.3333, 0.3333, 0.5427], ["C", 0.5, 0.6667, 0.5427], ["C", 0.5, 0.1667, 0.5427], ["C", 0.6667, 0.5, 0.5427], ["C", 0.8333, 0.8333, 0.5427], ["C", 0.6667, 1.0, 0.5427], ["C", 0.8333, 0.3333, 0.5427], ["C", 0.0, 0.6667, 0.5427], ["C", 0.0, 0.1667, 0.5427], ["Si", 0.1667, 0.5, 0.5003], ["Si", 0.3333, 0.8333, 0.5003], ["Si", 0.1667, 1.0, 0.5003], ["Si", 0.3333, 0.3333, 0.5003], ["Si", 0.5, 0.6667, 0.5003], ["Si", 0.5, 0.1667, 0.5003], ["Si", 0.6667, 0.5, 0.5003], ["Si", 0.8333, 0.8333, 0.5003], ["Si", 0.6667, 1.0, 0.5003], ["Si", 0.8333, 0.3333, 0.5003], ["Si", 0.0, 0.6667, 0.5003], ["Si", 0.0, 0.1667, 0.5003], ["C", 0.1667, 0.6667, 0.4862], ["C", 0.3333, 0.0, 0.4862], ["C", 0.1667, 0.1667, 0.4862], ["C", 0.3333, 0.5, 0.4862], ["C", 0.5, 0.8333, 0.4862], ["C", 0.5, 0.3333, 0.4862], ["C", 0.6667, 0.6667, 0.4862], ["C", 0.8333, 0.0, 0.4862], ["C", 0.6667, 0.1667, 0.4862], ["C", 0.8333, 0.5, 0.4862], ["C", 0.0, 0.8333, 0.4862], ["C", 0.0, 0.3333, 0.4862], ["Si", 0.1667, 0.6667, 0.444], ["Si", 0.3333, 0.0, 0.444], ["Si", 0.1667, 0.1667, 0.444], ["Si", 0.3333, 0.5, 0.444], ["Si", 0.5, 0.8333, 0.444], ["Si", 0.5, 0.3333, 0.444], ["Si", 0.6667, 0.6667, 0.444], ["Si", 0.8333, 0.0, 0.444], ["Si", 0.6667, 0.1667, 0.444], ["Si", 0.8333, 0.5, 0.444], ["Si", 0.0, 0.8333, 0.444], ["Si", 0.0, 0.3333, 0.444], ["C", 1.0, 0.5, 0.4301], ["C", 0.1667, 0.8333, 0.4301], ["C", 0.0, 0.0, 0.4301], ["C", 0.1667, 0.3333, 0.4301], ["C", 0.3333, 0.6667, 0.4301], ["C", 0.3333, 0.1667, 0.4301], ["C", 0.5, 0.5, 0.4301], ["C", 0.6667, 0.8333, 0.4301], ["C", 0.5, 1.0, 0.4301], ["C", 0.6667, 0.3333, 0.4301], ["C", 0.8333, 0.6667, 0.4301], ["C", 0.8333, 0.1667, 0.4301], ["Si", 1.0, 0.5, 0.3877], ["Si", 0.1667, 0.8333, 0.3877], ["Si", 0.0, 0.0, 0.3877], ["Si", 0.1667, 0.3333, 0.3877], ["Si", 0.3333, 0.6667, 0.3877], ["Si", 0.3333, 0.1667, 0.3877], ["Si", 0.5, 0.5, 0.3877], ["Si", 0.6667, 0.8333, 0.3877], ["Si", 0.5, 1.0, 0.3877], ["Si", 0.6667, 0.3333, 0.3877], ["Si", 0.8333, 0.6667, 0.3877], ["Si", 0.8333, 0.1667, 0.3877], ["C", 0.1667, 0.6667, 0.3736], ["C", 0.3333, 0.0, 0.3736], ["C", 0.1667, 0.1667, 0.3736], ["C", 0.3333, 0.5, 0.3736], ["C", 0.5, 0.8333, 0.3736], ["C", 0.5, 0.3333, 0.3736], ["C", 0.6667, 0.6667, 0.3736], ["C", 0.8333, 0.0, 0.3736], ["C", 0.6667, 0.1667, 0.3736], ["C", 0.8333, 0.5, 0.3736], ["C", 0.0, 0.8333, 0.3736], ["C", 0.0, 0.3333, 0.3736], ["H", 0.1667, 0.6667, 0.3497], ["H", 0.3333, 0.0, 0.3497], ["H", 0.1667, 0.1667, 0.3497], ["H", 0.3333, 0.5, 0.3497], ["H", 0.5, 0.8333, 0.3497], ["H", 0.5, 0.3333, 0.3497], ["H", 0.6667, 0.6667, 0.3497], ["H", 0.8333, 0.0, 0.3497], ["H", 0.6667, 0.1667, 0.3497], ["H", 0.8333, 0.5, 0.3497], ["H", 0.0, 0.8333, 0.3497], ["H", 0.0, 0.3333, 0.3497], ["Si", 0.002, 0.5084, 0.0002], ["Si", 0.1705, 0.8455, 0.0009], ["Si", 0.9983, 0.0041, 0.9996], ["Si", 0.1639, 0.3363, 0.999], ["Si", 0.336, 0.6729, 0.0007], ["Si", 0.3322, 0.1703, 0.9988], ["Si", 0.5039, 0.5074, 0.9984], ["Si", 0.6687, 0.8394, 0.9984], ["Si", 0.501, 0.0066, 0.0004], ["Si", 0.6697, 0.3415, 0.0021], ["Si", 0.8298, 0.667, 0.9983], ["Si", 0.8338, 0.1685, 0.0015], ["C", 0.1702, 0.6752, 0.014], ["C", 0.3358, 0.007, 0.0146], ["C", 0.1663, 0.1705, 0.0135], ["C", 0.3347, 0.5041, 0.0126], ["C", 0.5023, 0.8386, 0.0133], ["C", 0.4999, 0.3388, 0.0131], ["C", 0.6672, 0.6728, 0.0134], ["C", 0.8323, 0.0025, 0.0145], ["C", 0.6684, 0.1724, 0.0146], ["C", 0.8357, 0.5059, 0.0147], ["C", 0.9989, 0.8359, 0.0128], ["C", 0.9991, 0.3385, 0.0137], ["Si", 0.1674, 0.6683, 0.0565], ["Si", 0.3336, 0.0012, 0.0566], ["Si", 0.1666, 0.1673, 0.0559], ["Si", 0.3339, 0.5006, 0.0558], ["Si", 0.5006, 0.834, 0.0561], ["Si", 0.4995, 0.3344, 0.056], ["Si", 0.6668, 0.668, 0.0558], ["Si", 0.833, 0.9999, 0.0564], ["Si", 0.667, 0.1676, 0.0568], ["Si", 0.8339, 0.5012, 0.0566], ["Si", 0.9994, 0.8335, 0.0558], ["Si", 0.9997, 0.3341, 0.0562], ["C", 0.1667, 0.5, 0.0703], ["C", 0.3333, 0.8333, 0.0703], ["C", 0.1667, 1.0, 0.0703], ["C", 0.3333, 0.3333, 0.0703], ["C", 0.5, 0.6667, 0.0703], ["C", 0.5, 0.1667, 0.0703], ["C", 0.6667, 0.5, 0.0703], ["C", 0.8333, 0.8333, 0.0703], ["C", 0.6667, 1.0, 0.0703], ["C", 0.8333, 0.3333, 0.0703], ["C", 0.0, 0.6667, 0.0703], ["C", 0.0, 0.1667, 0.0703], ["Si", 0.1667, 0.5, 0.1126], ["Si", 0.3333, 0.8333, 0.1126], ["Si", 0.1667, 1.0, 0.1126], ["Si", 0.3333, 0.3333, 0.1126], ["Si", 0.5, 0.6667, 0.1126], ["Si", 0.5, 0.1667, 0.1126], ["Si", 0.6667, 0.5, 0.1126], ["Si", 0.8333, 0.8333, 0.1126], ["Si", 0.6667, 1.0, 0.1126], ["Si", 0.8333, 0.3333, 0.1126], ["Si", 0.0, 0.6667, 0.1126], ["Si", 0.0, 0.1667, 0.1126], ["C", 0.1667, 0.6667, 0.1267], ["C", 0.3333, 0.0, 0.1267], ["C", 0.1667, 0.1667, 0.1267], ["C", 0.3333, 0.5, 0.1267], ["C", 0.5, 0.8333, 0.1267], ["C", 0.5, 0.3333, 0.1267], ["C", 0.6667, 0.6667, 0.1267], ["C", 0.8333, 0.0, 0.1267], ["C", 0.6667, 0.1667, 0.1267], ["C", 0.8333, 0.5, 0.1267], ["C", 0.0, 0.8333, 0.1267], ["C", 0.0, 0.3333, 0.1267], ["Si", 0.1667, 0.6667, 0.169], ["Si", 0.3333, 0.0, 0.169], ["Si", 0.1667, 0.1667, 0.169], ["Si", 0.3333, 0.5, 0.169], ["Si", 0.5, 0.8333, 0.169], ["Si", 0.5, 0.3333, 0.169], ["Si", 0.6667, 0.6667, 0.169], ["Si", 0.8333, 0.0, 0.169], ["Si", 0.6667, 0.1667, 0.169], ["Si", 0.8333, 0.5, 0.169], ["Si", 0.0, 0.8333, 0.169], ["Si", 0.0, 0.3333, 0.169], ["C", 1.0, 0.5, 0.1829], ["C", 0.1667, 0.8333, 0.1829], ["C", 0.0, 0.0, 0.1829], ["C", 0.1667, 0.3333, 0.1829], ["C", 0.3333, 0.6667, 0.1829], ["C", 0.3333, 0.1667, 0.1829], ["C", 0.5, 0.5, 0.1829], ["C", 0.6667, 0.8333, 0.1829], ["C", 0.5, 1.0, 0.1829], ["C", 0.6667, 0.3333, 0.1829], ["C", 0.8333, 0.6667, 0.1829], ["C", 0.8333, 0.1667, 0.1829], ["Si", 1.0, 0.5, 0.2253], ["Si", 0.1667, 0.8333, 0.2253], ["Si", 0.0, 0.0, 0.2253], ["Si", 0.1667, 0.3333, 0.2253], ["Si", 0.3333, 0.6667, 0.2253], ["Si", 0.3333, 0.1667, 0.2253], ["Si", 0.5, 0.5, 0.2253], ["Si", 0.6667, 0.8333, 0.2253], ["Si", 0.5, 1.0, 0.2253], ["Si", 0.6667, 0.3333, 0.2253], ["Si", 0.8333, 0.6667, 0.2253], ["Si", 0.8333, 0.1667, 0.2253], ["C", 0.1667, 0.6667, 0.2394], ["C", 0.3333, 0.0, 0.2394], ["C", 0.1667, 0.1667, 0.2394], ["C", 0.3333, 0.5, 0.2394], ["C", 0.5, 0.8333, 0.2394], ["C", 0.5, 0.3333, 0.2394], ["C", 0.6667, 0.6667, 0.2394], ["C", 0.8333, 0.0, 0.2394], ["C", 0.6667, 0.1667, 0.2394], ["C", 0.8333, 0.5, 0.2394], ["C", 0.0, 0.8333, 0.2394], ["C", 0.0, 0.3333, 0.2394], ["H", 0.1667, 0.6667, 0.2633], ["H", 0.3333, 0.0, 0.2633], ["H", 0.1667, 0.1667, 0.2633], ["H", 0.3333, 0.5, 0.2633], ["H", 0.5, 0.8333, 0.2633], ["H", 0.5, 0.3333, 0.2633], ["H", 0.6667, 0.6667, 0.2633], ["H", 0.8333, 0.0, 0.2633], ["H", 0.6667, 0.1667, 0.2633], ["H", 0.8333, 0.5, 0.2633], ["H", 0.0, 0.8333, 0.2633], ["H", 0.0, 0.3333, 0.2633], ["Al", 0.9891, 0.5647, 0.8994], ["Al", 0.7661, 0.6529, 0.8852], ["O", 0.4146, 0.6124, 0.7603], ["O", 0.2641, 0.4835, 0.6969], ["O", 0.8041, 0.9001, 0.9065], ["O", 0.2519, 0.7116, 0.7038], ["O", 0.208, 0.9332, 0.8056], ["O", 0.872, 0.2543, 0.7495], ["O", 0.4823, 0.8127, 0.8967], ["O", 0.1699, 0.7107, 0.9118], ["Al", 0.6637, 0.8931, 0.8814], ["Al", 0.6696, 0.179, 0.9512], ["O", 0.2432, 0.838, 0.857], ["Al", 0.1147, 0.3479, 0.9266], ["O", 0.645, 0.2995, 0.8007], ["O", 0.6816, 0.6473, 0.7411], ["Al", 0.8592, 0.2427, 0.8938], ["O", 0.3312, 0.6815, 0.9626], ["O", 0.7159, 0.3277, 0.6503], ["O", 0.9622, 0.169, 0.9154], ["O", 0.165, 0.2869, 0.7511], ["Al", 0.8582, 0.1144, 0.8443], ["O", 0.1324, 0.0253, 0.9103], ["O", 0.995, 0.5787, 0.8599], ["O", 0.178, 0.4251, 0.8276], ["O", 0.7308, 0.0817, 0.6977], ["O", 0.026, 0.1164, 0.8572], ["Al", 0.1618, 0.5556, 0.6777], ["O", 0.6964, 0.9241, 0.7481], ["O", 0.6442, 0.8204, 0.6486], ["O", 0.3764, 0.3053, 0.703], ["Al", 0.5494, 0.3223, 0.706], ["O", 0.9027, 0.6104, 0.7635], ["O", 0.2189, 0.2183, 0.8094], ["O", 0.3505, 0.1544, 0.7618], ["O", 0.8059, 0.6379, 0.9629], ["O", 0.4604, 0.8687, 0.8122], ["Al", 0.5318, 0.2008, 0.8968], ["O", 0.0241, 0.5402, 0.6492], ["O", 0.1929, 0.8729, 0.6499], ["Sc", 0.2655, 0.4148, 0.7853], ["Al", 0.2483, 0.0206, 0.9358], ["O", 0.1863, 0.855, 0.9627], ["O", 0.4768, 0.4502, 0.7947], ["O", 0.5451, 0.2377, 0.8598], ["O", 0.9414, 0.8043, 0.872], ["Al", 0.0336, 0.4664, 0.8333], ["O", 0.148, 0.5127, 0.7505], ["O", 0.9918, 0.443, 0.6988], ["Al", 0.7742, 0.752, 0.8274], ["O", 0.2233, 0.9801, 0.7037], ["O", 0.6961, 0.2204, 0.9135], ["O", 0.4973, 0.0146, 0.6486], ["Al", 0.3095, 0.3689, 0.6748], ["O", 0.9858, 0.7108, 0.6974], ["O", 0.1488, 0.3364, 0.9636], ["Sc", 0.5536, 0.3777, 0.832], ["O", 0.5213, 0.5204, 0.9612], ["Al", 0.7626, 0.5384, 0.7375], ["Al", 0.7888, 0.2577, 0.7877], ["Al", 0.2125, 0.0815, 0.7885], ["O", 0.8189, 0.554, 0.909], ["O", 0.7351, 0.0756, 0.8748], ["Al", 0.2917, 0.8361, 0.8182], ["O", 0.7978, 0.1152, 0.8078], ["O", 0.3852, 0.022, 0.9095], ["O", 0.3229, 0.1554, 0.9629], ["Al", 0.0464, 0.7557, 0.8454], ["Sc", 0.4857, 0.6678, 0.9338], ["O", 0.9264, 0.3034, 0.8558], ["Al", 0.8839, 0.0636, 0.6801], ["Sc", 0.6365, 0.9206, 0.7931], ["O", 0.8131, 0.1495, 0.9638], ["O", 0.327, 0.659, 0.6494], ["Sc", 0.1866, 0.1378, 0.7285], ["O", 0.7442, 0.8822, 0.8466], ["O", 0.8215, 0.1428, 0.649], ["Al", 0.1582, 0.799, 0.7168], ["Al", 0.6725, 0.4881, 0.9407], ["O", 0.6716, 0.8494, 0.9607], ["O", 0.9803, 0.0004, 0.9637], ["Al", 0.3429, 0.0337, 0.6713], ["Al", 0.6601, 0.1493, 0.6692], ["Al", 0.5659, 0.6062, 0.7732], ["O", 0.3619, 0.3533, 0.862], ["O", 0.0645, 0.9777, 0.763], ["Al", 0.1923, 0.2778, 0.8438], ["O", 0.0014, 0.4144, 0.9104], ["O", 0.5227, 0.3462, 0.9156], ["Al", 0.9395, 0.8217, 0.6742], ["O", 0.1373, 0.6618, 0.8105], ["O", 0.172, 0.3341, 0.6488], ["Al", 0.8912, 0.5218, 0.6789], ["O", 0.6764, 0.3413, 0.9645], ["O", 0.022, 0.5371, 0.964], ["O", 0.9446, 0.4207, 0.7977], ["O", 0.8461, 0.6677, 0.6498], ["Al", 0.4299, 0.4255, 0.897], ["O", 0.5141, 0.718, 0.7048], ["O", 0.0315, 0.1824, 0.7034], ["O", 0.3333, 0.1727, 0.6499], ["Al", 0.4926, 0.6843, 0.6668], ["Al", 0.0426, 0.3356, 0.7287], ["Al", 0.7223, 0.093, 0.7364], ["Al", 0.1748, 0.6898, 0.9507], ["Al", 0.3266, 0.6196, 0.7272], ["O", 0.5148, 0.0266, 0.9642], ["Al", 0.3313, 0.8503, 0.8917], ["O", 0.6128, 0.3604, 0.7437], ["O", 0.6777, 0.7513, 0.796], ["O", 0.5216, 0.1568, 0.6923], ["Al", 0.0558, 0.5789, 0.7734], ["Al", 0.532, 0.219, 0.7694], ["O", 0.7294, 0.4774, 0.6987], ["Al", 0.9885, 0.9857, 0.8878], ["O", 0.836, 0.8797, 0.6968], ["O", 0.3018, 0.4621, 0.9143], ["O", 0.6955, 0.5871, 0.8486], ["O", 0.9416, 0.7715, 0.8146], ["Al", 0.8505, 0.0093, 0.9418], ["O", 0.9794, 0.9846, 0.6513], ["O", 0.1546, 0.772, 0.7557], ["O", 0.5937, 0.6098, 0.9028], ["Al", 0.6881, 0.7979, 0.7222], ["O", 0.4743, 0.5103, 0.6525], ["O", 0.6098, 0.1053, 0.7641], ["Al", 0.0354, 0.8105, 0.7784]]}, "structure_after_r2scan": {"lattice_angstrom": [[9.228, 5.328, 0.0], [-9.228, 5.328, 0.0], [0.0, 0.0, 44.706]], "sites_fractional": [["Si", 0.0042, 0.5046, 0.6126], ["Si", 0.1713, 0.8391, 0.6138], ["Si", 0.9967, 0.9943, 0.6139], ["Si", 0.1659, 0.3302, 0.6126], ["Si", 0.3299, 0.6632, 0.6121], ["Si", 0.3327, 0.166, 0.6135], ["Si", 0.497, 0.4981, 0.6141], ["Si", 0.6629, 0.8298, 0.6127], ["Si", 0.4975, 0.9983, 0.6115], ["Si", 0.6766, 0.3302, 0.6146], ["Si", 0.8342, 0.6638, 0.613], ["Si", 0.8329, 0.1606, 0.6125], ["C", 0.1685, 0.6697, 0.5989], ["C", 0.3344, 0.0023, 0.5981], ["C", 0.1641, 0.1626, 0.5995], ["C", 0.3326, 0.4975, 0.5984], ["C", 0.4972, 0.8308, 0.5987], ["C", 0.5046, 0.3335, 0.6016], ["C", 0.6655, 0.6631, 0.5998], ["C", 0.8324, 0.9953, 0.5989], ["C", 0.6676, 0.1631, 0.5985], ["C", 0.8351, 0.4987, 0.5992], ["C", 0.0004, 0.8315, 0.5994], ["C", 0.9993, 0.3327, 0.5999], ["Si", 0.1672, 0.6678, 0.5567], ["Si", 0.3332, 0.0004, 0.5565], ["Si", 0.1659, 0.1653, 0.557], ["Si", 0.3334, 0.4997, 0.5565], ["Si", 0.4992, 0.8329, 0.5565], ["Si", 0.5013, 0.3338, 0.5577], ["Si", 0.6662, 0.6657, 0.5571], ["Si", 0.8332, 0.999, 0.5567], ["Si", 0.6668, 0.1663, 0.5566], ["Si", 0.8334, 0.4996, 0.5568], ["Si", 0.0004, 0.8334, 0.557], ["Si", 0.9997, 0.3333, 0.557], ["C", 0.1667, 0.5, 0.5427], ["C", 0.3333, 0.8333, 0.5427], ["C", 0.1667, 1.0, 0.5427], ["C", 0.3333, 0.3333, 0.5427], ["C", 0.5, 0.6667, 0.5427], ["C", 0.5, 0.1667, 0.5427], ["C", 0.6667, 0.5, 0.5427], ["C", 0.8333, 0.8333, 0.5427], ["C", 0.6667, 1.0, 0.5427], ["C", 0.8333, 0.3333, 0.5427], ["C", 0.0, 0.6667, 0.5427], ["C", 0.0, 0.1667, 0.5427], ["Si", 0.1667, 0.5, 0.5003], ["Si", 0.3333, 0.8333, 0.5003], ["Si", 0.1667, 1.0, 0.5003], ["Si", 0.3333, 0.3333, 0.5003], ["Si", 0.5, 0.6667, 0.5003], ["Si", 0.5, 0.1667, 0.5003], ["Si", 0.6667, 0.5, 0.5003], ["Si", 0.8333, 0.8333, 0.5003], ["Si", 0.6667, 1.0, 0.5003], ["Si", 0.8333, 0.3333, 0.5003], ["Si", 0.0, 0.6667, 0.5003], ["Si", 0.0, 0.1667, 0.5003], ["C", 0.1667, 0.6667, 0.4862], ["C", 0.3333, 0.0, 0.4862], ["C", 0.1667, 0.1667, 0.4862], ["C", 0.3333, 0.5, 0.4862], ["C", 0.5, 0.8333, 0.4862], ["C", 0.5, 0.3333, 0.4862], ["C", 0.6667, 0.6667, 0.4862], ["C", 0.8333, 0.0, 0.4862], ["C", 0.6667, 0.1667, 0.4862], ["C", 0.8333, 0.5, 0.4862], ["C", 0.0, 0.8333, 0.4862], ["C", 0.0, 0.3333, 0.4862], ["Si", 0.1667, 0.6667, 0.444], ["Si", 0.3333, 0.0, 0.444], ["Si", 0.1667, 0.1667, 0.444], ["Si", 0.3333, 0.5, 0.444], ["Si", 0.5, 0.8333, 0.444], ["Si", 0.5, 0.3333, 0.444], ["Si", 0.6667, 0.6667, 0.444], ["Si", 0.8333, 0.0, 0.444], ["Si", 0.6667, 0.1667, 0.444], ["Si", 0.8333, 0.5, 0.444], ["Si", 0.0, 0.8333, 0.444], ["Si", 0.0, 0.3333, 0.444], ["C", 1.0, 0.5, 0.4301], ["C", 0.1667, 0.8333, 0.4301], ["C", 0.0, 0.0, 0.4301], ["C", 0.1667, 0.3333, 0.4301], ["C", 0.3333, 0.6667, 0.4301], ["C", 0.3333, 0.1667, 0.4301], ["C", 0.5, 0.5, 0.4301], ["C", 0.6667, 0.8333, 0.4301], ["C", 0.5, 1.0, 0.4301], ["C", 0.6667, 0.3333, 0.4301], ["C", 0.8333, 0.6667, 0.4301], ["C", 0.8333, 0.1667, 0.4301], ["Si", 1.0, 0.5, 0.3877], ["Si", 0.1667, 0.8333, 0.3877], ["Si", 0.0, 0.0, 0.3877], ["Si", 0.1667, 0.3333, 0.3877], ["Si", 0.3333, 0.6667, 0.3877], ["Si", 0.3333, 0.1667, 0.3877], ["Si", 0.5, 0.5, 0.3877], ["Si", 0.6667, 0.8333, 0.3877], ["Si", 0.5, 1.0, 0.3877], ["Si", 0.6667, 0.3333, 0.3877], ["Si", 0.8333, 0.6667, 0.3877], ["Si", 0.8333, 0.1667, 0.3877], ["C", 0.1667, 0.6667, 0.3736], ["C", 0.3333, 0.0, 0.3736], ["C", 0.1667, 0.1667, 0.3736], ["C", 0.3333, 0.5, 0.3736], ["C", 0.5, 0.8333, 0.3736], ["C", 0.5, 0.3333, 0.3736], ["C", 0.6667, 0.6667, 0.3736], ["C", 0.8333, 0.0, 0.3736], ["C", 0.6667, 0.1667, 0.3736], ["C", 0.8333, 0.5, 0.3736], ["C", 0.0, 0.8333, 0.3736], ["C", 0.0, 0.3333, 0.3736], ["H", 0.1667, 0.6667, 0.3497], ["H", 0.3333, 0.0, 0.3497], ["H", 0.1667, 0.1667, 0.3497], ["H", 0.3333, 0.5, 0.3497], ["H", 0.5, 0.8333, 0.3497], ["H", 0.5, 0.3333, 0.3497], ["H", 0.6667, 0.6667, 0.3497], ["H", 0.8333, 0.0, 0.3497], ["H", 0.6667, 0.1667, 0.3497], ["H", 0.8333, 0.5, 0.3497], ["H", 0.0, 0.8333, 0.3497], ["H", 0.0, 0.3333, 0.3497], ["Si", 0.0003, 0.5044, 0.0002], ["Si", 0.169, 0.8412, 0.0008], ["Si", 0.9968, 0.0003, 0.9997], ["Si", 0.1624, 0.3327, 0.999], ["Si", 0.3348, 0.669, 0.0007], ["Si", 0.3301, 0.1657, 0.9987], ["Si", 0.5023, 0.5031, 0.9985], ["Si", 0.6671, 0.8357, 0.9986], ["Si", 0.4992, 0.0028, 0.0005], ["Si", 0.6684, 0.3373, 0.0021], ["Si", 0.8279, 0.6629, 0.9982], ["Si", 0.8325, 0.1648, 0.0015], ["C", 0.169, 0.6716, 0.014], ["C", 0.334, 0.0031, 0.0146], ["C", 0.1652, 0.1675, 0.0135], ["C", 0.3332, 0.5005, 0.0126], ["C", 0.5007, 0.8353, 0.0134], ["C", 0.4985, 0.3346, 0.0129], ["C", 0.6659, 0.6694, 0.0135], ["C", 0.8313, 0.9994, 0.0146], ["C", 0.6671, 0.1689, 0.0147], ["C", 0.8342, 0.5022, 0.0147], ["C", 0.9978, 0.8323, 0.0127], ["C", 0.9979, 0.3351, 0.0138], ["Si", 0.1673, 0.6679, 0.0564], ["Si", 0.3333, 0.0006, 0.0565], ["Si", 0.1664, 0.1668, 0.0558], ["Si", 0.3338, 0.5, 0.0557], ["Si", 0.5004, 0.8335, 0.056], ["Si", 0.4992, 0.3337, 0.0558], ["Si", 0.6666, 0.6675, 0.0558], ["Si", 0.8328, 0.9994, 0.0565], ["Si", 0.6669, 0.1672, 0.0567], ["Si", 0.8337, 0.5006, 0.0565], ["Si", 0.9992, 0.8328, 0.0557], ["Si", 0.9993, 0.3335, 0.0561], ["C", 0.1667, 0.5, 0.0703], ["C", 0.3333, 0.8333, 0.0703], ["C", 0.1667, 1.0, 0.0703], ["C", 0.3333, 0.3333, 0.0703], ["C", 0.5, 0.6667, 0.0703], ["C", 0.5, 0.1667, 0.0703], ["C", 0.6667, 0.5, 0.0703], ["C", 0.8333, 0.8333, 0.0703], ["C", 0.6667, 1.0, 0.0703], ["C", 0.8333, 0.3333, 0.0703], ["C", 0.0, 0.6667, 0.0703], ["C", 0.0, 0.1667, 0.0703], ["Si", 0.1667, 0.5, 0.1126], ["Si", 0.3333, 0.8333, 0.1126], ["Si", 0.1667, 1.0, 0.1126], ["Si", 0.3333, 0.3333, 0.1126], ["Si", 0.5, 0.6667, 0.1126], ["Si", 0.5, 0.1667, 0.1126], ["Si", 0.6667, 0.5, 0.1126], ["Si", 0.8333, 0.8333, 0.1126], ["Si", 0.6667, 1.0, 0.1126], ["Si", 0.8333, 0.3333, 0.1126], ["Si", 0.0, 0.6667, 0.1126], ["Si", 0.0, 0.1667, 0.1126], ["C", 0.1667, 0.6667, 0.1267], ["C", 0.3333, 0.0, 0.1267], ["C", 0.1667, 0.1667, 0.1267], ["C", 0.3333, 0.5, 0.1267], ["C", 0.5, 0.8333, 0.1267], ["C", 0.5, 0.3333, 0.1267], ["C", 0.6667, 0.6667, 0.1267], ["C", 0.8333, 0.0, 0.1267], ["C", 0.6667, 0.1667, 0.1267], ["C", 0.8333, 0.5, 0.1267], ["C", 0.0, 0.8333, 0.1267], ["C", 0.0, 0.3333, 0.1267], ["Si", 0.1667, 0.6667, 0.169], ["Si", 0.3333, 0.0, 0.169], ["Si", 0.1667, 0.1667, 0.169], ["Si", 0.3333, 0.5, 0.169], ["Si", 0.5, 0.8333, 0.169], ["Si", 0.5, 0.3333, 0.169], ["Si", 0.6667, 0.6667, 0.169], ["Si", 0.8333, 0.0, 0.169], ["Si", 0.6667, 0.1667, 0.169], ["Si", 0.8333, 0.5, 0.169], ["Si", 0.0, 0.8333, 0.169], ["Si", 0.0, 0.3333, 0.169], ["C", 1.0, 0.5, 0.1829], ["C", 0.1667, 0.8333, 0.1829], ["C", 0.0, 0.0, 0.1829], ["C", 0.1667, 0.3333, 0.1829], ["C", 0.3333, 0.6667, 0.1829], ["C", 0.3333, 0.1667, 0.1829], ["C", 0.5, 0.5, 0.1829], ["C", 0.6667, 0.8333, 0.1829], ["C", 0.5, 1.0, 0.1829], ["C", 0.6667, 0.3333, 0.1829], ["C", 0.8333, 0.6667, 0.1829], ["C", 0.8333, 0.1667, 0.1829], ["Si", 1.0, 0.5, 0.2253], ["Si", 0.1667, 0.8333, 0.2253], ["Si", 0.0, 0.0, 0.2253], ["Si", 0.1667, 0.3333, 0.2253], ["Si", 0.3333, 0.6667, 0.2253], ["Si", 0.3333, 0.1667, 0.2253], ["Si", 0.5, 0.5, 0.2253], ["Si", 0.6667, 0.8333, 0.2253], ["Si", 0.5, 1.0, 0.2253], ["Si", 0.6667, 0.3333, 0.2253], ["Si", 0.8333, 0.6667, 0.2253], ["Si", 0.8333, 0.1667, 0.2253], ["C", 0.1667, 0.6667, 0.2394], ["C", 0.3333, 0.0, 0.2394], ["C", 0.1667, 0.1667, 0.2394], ["C", 0.3333, 0.5, 0.2394], ["C", 0.5, 0.8333, 0.2394], ["C", 0.5, 0.3333, 0.2394], ["C", 0.6667, 0.6667, 0.2394], ["C", 0.8333, 0.0, 0.2394], ["C", 0.6667, 0.1667, 0.2394], ["C", 0.8333, 0.5, 0.2394], ["C", 0.0, 0.8333, 0.2394], ["C", 0.0, 0.3333, 0.2394], ["H", 0.1667, 0.6667, 0.2633], ["H", 0.3333, 0.0, 0.2633], ["H", 0.1667, 0.1667, 0.2633], ["H", 0.3333, 0.5, 0.2633], ["H", 0.5, 0.8333, 0.2633], ["H", 0.5, 0.3333, 0.2633], ["H", 0.6667, 0.6667, 0.2633], ["H", 0.8333, 0.0, 0.2633], ["H", 0.6667, 0.1667, 0.2633], ["H", 0.8333, 0.5, 0.2633], ["H", 0.0, 0.8333, 0.2633], ["H", 0.0, 0.3333, 0.2633], ["Al", 0.9874, 0.5541, 0.8991], ["Al", 0.7613, 0.635, 0.885], ["O", 0.4083, 0.5911, 0.7603], ["O", 0.2611, 0.4649, 0.6969], ["O", 0.8022, 0.8906, 0.907], ["O", 0.2466, 0.6909, 0.7039], ["O", 0.1992, 0.9095, 0.8058], ["O", 0.8658, 0.2327, 0.7493], ["O", 0.4791, 0.8007, 0.8969], ["O", 0.1678, 0.7002, 0.9118], ["Al", 0.6603, 0.8781, 0.8815], ["Al", 0.6681, 0.1722, 0.9511], ["O", 0.239, 0.8218, 0.8569], ["Al", 0.1125, 0.339, 0.9265], ["O", 0.6401, 0.2773, 0.8004], ["O", 0.6779, 0.6295, 0.7414], ["Al", 0.8562, 0.2304, 0.8937], ["O", 0.3304, 0.6752, 0.9626], ["O", 0.7153, 0.3209, 0.6505], ["O", 0.9598, 0.1603, 0.916], ["O", 0.1587, 0.265, 0.7515], ["Al", 0.8544, 0.0997, 0.8444], ["O", 0.1281, 0.011, 0.9105], ["O", 0.9923, 0.5647, 0.8596], ["O", 0.1729, 0.4037, 0.8276], ["O", 0.7225, 0.0619, 0.6973], ["O", 0.0201, 0.0982, 0.8574], ["Al", 0.1576, 0.5347, 0.6774], ["O", 0.6939, 0.9049, 0.7479], ["O", 0.641, 0.8147, 0.6489], ["O", 0.3729, 0.2912, 0.7033], ["Al", 0.5459, 0.3092, 0.7065], ["O", 0.8978, 0.5902, 0.7641], ["O", 0.2167, 0.1968, 0.81], ["O", 0.3451, 0.1331, 0.7622], ["O", 0.8017, 0.6315, 0.9629], ["O", 0.4557, 0.8487, 0.8123], ["Al", 0.5287, 0.1892, 0.8968], ["O", 0.0224, 0.5303, 0.6494], ["O", 0.1881, 0.8691, 0.6497], ["Sc", 0.2604, 0.3928, 0.7855], ["Al", 0.2466, 0.0115, 0.936], ["O", 0.1855, 0.8479, 0.9626], ["O", 0.4718, 0.4292, 0.7946], ["O", 0.5426, 0.2204, 0.8597], ["O", 0.9371, 0.7874, 0.8726], ["Al", 0.0309, 0.4504, 0.8329], ["O", 0.1417, 0.491, 0.7499], ["O", 0.9864, 0.4218, 0.6982], ["Al", 0.7657, 0.7314, 0.8274], ["O", 0.2215, 0.9646, 0.7038], ["O", 0.6932, 0.2092, 0.9133], ["O", 0.4939, 0.0093, 0.6484], ["Al", 0.3093, 0.3538, 0.674], ["O", 0.9847, 0.6955, 0.697], ["O", 0.147, 0.3316, 0.9636], ["Sc", 0.5488, 0.3568, 0.8317], ["O", 0.5179, 0.5132, 0.9614], ["Al", 0.7585, 0.5204, 0.7381], ["Al", 0.7843, 0.2373, 0.7875], ["Al", 0.2069, 0.0595, 0.7886], ["O", 0.8163, 0.5403, 0.9093], ["O", 0.7331, 0.0608, 0.875], ["Al", 0.2861, 0.8146, 0.8181], ["O", 0.7916, 0.0945, 0.8079], ["O", 0.3818, 0.0107, 0.9095], ["O", 0.3198, 0.1476, 0.9628], ["Al", 0.0421, 0.7418, 0.8454], ["Sc", 0.4856, 0.6593, 0.9344], ["O", 0.922, 0.2885, 0.8556], ["Al", 0.8771, 0.0466, 0.6796], ["Sc", 0.6305, 0.9006, 0.7928], ["O", 0.8102, 0.1426, 0.964], ["O", 0.3255, 0.6504, 0.6496], ["Sc", 0.1795, 0.1188, 0.7285], ["O", 0.7378, 0.8611, 0.8472], ["O", 0.8183, 0.1355, 0.6492], ["Al", 0.1563, 0.782, 0.7165], ["Al", 0.6718, 0.4802, 0.9408], ["O", 0.6684, 0.8427, 0.9609], ["O", 0.9778, 0.9937, 0.964], ["Al", 0.3396, 0.0256, 0.6711], ["Al", 0.6578, 0.1389, 0.6693], ["Al", 0.5595, 0.5851, 0.7731], ["O", 0.3576, 0.3359, 0.8625], ["O", 0.0594, 0.9574, 0.763], ["Al", 0.1884, 0.258, 0.8441], ["O", 0.9992, 0.404, 0.9101], ["O", 0.5214, 0.3366, 0.9154], ["Al", 0.9405, 0.8094, 0.6741], ["O", 0.1341, 0.6398, 0.8101], ["O", 0.1713, 0.3306, 0.6488], ["Al", 0.8873, 0.5042, 0.6788], ["O", 0.6755, 0.3349, 0.9644], ["O", 0.02, 0.5318, 0.9642], ["O", 0.9402, 0.4, 0.7974], ["O", 0.8437, 0.6596, 0.6496], ["Al", 0.4271, 0.4149, 0.897], ["O", 0.5112, 0.7009, 0.705], ["O", 0.0241, 0.1635, 0.7034], ["O", 0.3303, 0.169, 0.6503], ["Al", 0.4905, 0.6751, 0.6668], ["Al", 0.0361, 0.3149, 0.7284], ["Al", 0.7165, 0.0719, 0.7361], ["Al", 0.1733, 0.6822, 0.9506], ["Al", 0.3211, 0.5983, 0.7271], ["O", 0.5129, 0.0219, 0.9643], ["Al", 0.3287, 0.8387, 0.8914], ["O", 0.6072, 0.3432, 0.7441], ["O", 0.6679, 0.7293, 0.7963], ["O", 0.5185, 0.1454, 0.6924], ["Al", 0.0523, 0.5585, 0.7731], ["Al", 0.5271, 0.1983, 0.7691], ["O", 0.7281, 0.4621, 0.6994], ["Al", 0.9837, 0.9682, 0.888], ["O", 0.8333, 0.8627, 0.6967], ["O", 0.2999, 0.4518, 0.9144], ["O", 0.6896, 0.567, 0.8487], ["O", 0.9337, 0.752, 0.8147], ["Al", 0.8488, 0.0015, 0.9418], ["O", 0.975, 0.9751, 0.6514], ["O", 0.1489, 0.7519, 0.7554], ["O", 0.5919, 0.599, 0.9029], ["Al", 0.6854, 0.779, 0.722], ["O", 0.4737, 0.5025, 0.6522], ["O", 0.6034, 0.0835, 0.7635], ["Al", 0.0287, 0.789, 0.7784]]}, "definitions": "The barrier for holes is the channel's valence edge less the insulator's, and that for electrons is the insulator's conduction edge less the channel's. By our own rule, the glass's valence edge passes over one filled level for every 20 anions, which in oxides usually puts it 0.2 to 0.7 eV under the highest, and with nitrogen can put it further. Its conduction edge passes over up to as many empty levels that are spread over fewer than ten atoms.", "run_times": ["r²SCAN and HSE06 on the channel's crystal (8 atoms): 8 s on 16 vCPUs (Intel Xeon).", "melt, quench and vibrations of the glass with PET-MAD, 6 runs (125 atoms): 1,288 to 2,532 s each on 4 vCPUs (AMD EPYC, Intel Xeon).", "r²SCAN relaxation of the glass in the DFT code, 6 runs (125 atoms): 91 to 264 s each on 16 vCPUs (AMD EPYC).", "levels of the glass in the DFT code, once with HSE06 and twice with dielectric-dependent PBE0, 6 runs (125 atoms): 146 to 462 s each on 16 vCPUs (AMD EPYC, Intel Xeon).", "melt and quench of the insulator on the channel with PET-MAD, 10 runs (295 atoms): 708 to 4,097 s each on 16 vCPUs (AMD EPYC, Intel Xeon).", "r²SCAN relaxation of the stack in the DFT code, 10 runs (391 atoms): 145 to 469 s each on 16 vCPUs (AMD EPYC, Intel Xeon)."]}